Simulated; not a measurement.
{"formula": "V12MnGa3", "space_group": "Pmmm", "property": "Bader charges", "method": {"name": "r²SCAN, with Bader's analysis of the density", "program": "our DFT code", "known_error": "In our tests on over 100 crystals, our DFT code's and VASP's mean charges of an element differed by 0.01 e in the median, and by about 0.3 e at most, in perchlorates, where our DFT code's match a calculation with all the electrons."}, "notes": ["A Bader charge is not an oxidation state: in a salt it's usually smaller, and in an alloy it also counts how the atoms share the space.", "Our own script averages the atoms' charges, and gives any maximum of the density on a bond between two like atoms of a non-metal or metalloid to those atoms.", "Electrons between the atoms, as in an electride, count as an atom's unless the density has a maximum there.", "The remaining notes are on the crystal's structure and ground state.", "r²SCAN can give a metal moments that are too large, or that the real one lacks, and can choose the wrong order."], "structure": {"cell": {"a": 4.726, "b": 4.755, "c": 9.474}, "sites": [["V", "2i", 0.2565, 0, 0], ["V", "2j", 0.251, 0, 0.5], ["V", "2r", 0, 0.5, 0.1195], ["V", "2r", 0, 0.5, 0.3728], ["V", "4v", 0.5, 0.2569, 0.2457], ["Mn", "1f", 0.5, 0.5, 0], ["Ga", "1h", 0.5, 0.5, 0.5], ["Ga", "2q", 0, 0, 0.2498]], "relaxed_in": "r²SCAN", "starting_structure": "a calculated one from the Alexandria database"}, "values": {"mean_charges_e": {"V": 0.39, "Mn": -1.09, "Ga": -1.18}, "mean_basin_volumes_Å3": {"V": 12.1, "Mn": 15.9, "Ga": 17.1}}, "ground_state": {"method": "r²SCAN", "program": "our DFT code", "energy_above_hull_meV_per_atom": 32, "magnetic_order": "ferrimagnetic"}, "run_times": {"this_property": ["Our DFT code, r²SCAN single point with Bader charges (16 atoms, 448 k-points, spin-polarised): 99 s on 16 vCPUs (AMD EPYC)."]}}